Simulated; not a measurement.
{"formula": "RbPO3", "space_group": "P2_1/c", "property": "refractive index and optical absorption", "method": {"name": "r²SCAN by independent particles, moved to HSE06's gap, without excitons, local fields, phonons or spin–orbit coupling", "program": "dft", "known_error": "In our tests on 54 crystals with direct gaps over 1.2 eV, it missed the refractive index measured below the gap by 3% on average, while Abbe numbers were about a quarter too high, and absorption near the edge was often only half the measured."}, "notes": ["The onsets share the error of HSE06's gap. In our tests on 19 crystals other than halides to which it gave over 6 eV, HSE06 missed the measured gap, mostly an edge of absorption, by 0.65 eV on average, and was usually too narrow.", "The remaining notes are on the crystal's structure and ground state.", "The gap in r²SCAN is typically 20 to 30% too narrow, by our tests."], "structure": {"cell": {"a": 11.875, "b": 4.617, "c": 14.586, "beta": 116.24}, "sites": [["Rb", "4e", 0.0677, 0.2112, 0.3657], ["Rb", "4e", 0.3986, 0.7417, 0.0714], ["P", "4e", 0.2175, 0.1904, 0.1688], ["P", "4e", 0.3075, 0.6884, 0.309], ["O", "4e", 0.0897, 0.214, 0.1629], ["O", "4e", 0.2022, 0.7079, 0.3379], ["O", "4e", 0.2403, 0.2429, 0.5787], ["O", "4e", 0.274, 0.6315, 0.7047], ["O", "4e", 0.317, 0.1308, 0.7675], ["O", "4e", 0.437, 0.7416, 0.8865]], "relaxed_in": "r²SCAN", "starting_structure": "a calculated one from the Materials Project"}, "values": {"refractive_index_at_long_wavelengths": 1.5, "electronic_permittivity": 2.26, "refractive_index_at_589_nm": 1.51, "refractive_index_at_589_nm_by_polarisation": {"along b": 1.5, "at 39° from c": 1.51, "at 13° from a": 1.53}, "birefringence_at_long_wavelengths": 0.028, "birefringence_at_589_nm": 0.029, "abbe_number": 82, "onset_of_direct_absorption_at_1_per_μm_eV": 7.84, "onset_above_band_gap_eV": 1.04, "onset_of_direct_absorption_at_10_per_μm_eV": 8.88, "direct_absorption_at_589_nm_per_μm": 0, "efficiency_of_an_ideal_solar_cell_0.5_μm_thick_by_direct_absorption_percent": 0.0}, "ground_state": {"method": "r²SCAN", "program": "dft", "energy_above_hull_meV_per_atom": 0, "magnetic_order": "none"}, "notes_on_the_results": {"notes": ["Every transition is moved up by 1.11 eV, which makes the least direct gap 6.83 eV, as in HSE06. The band gap in HSE06 is 6.80 eV, and without phonons nothing is absorbed between the two.", "The transition across r²SCAN's least direct gap, at Γ, is weak: its Kane energy 2|p|²/m is 0.15 eV, as a mean over polarisations. That is summed over the 2 transitions within about 0.03 eV of the lowest. The first transition at that point whose mean Kane energy is 1 eV or more lies 1.03 eV higher.", "Direct absorption that is under 1 per μm, but can still matter in a thick piece, begins at the least direct gap of 6.83 eV.", "Some polarisation reaches 1 per μm at 7.39 eV, and at 8.22 eV all of them do, a spread of 0.83 eV. The first polarisation lies at 7° from a and the last at 50° from c, 73° apart.", "Up to 14 eV, the mean ε₂, smoothed, has a peak of 2.5 at 11.0 eV."]}, "run_times": {"this_property": ["HSE06 single point with band energies (40 atoms, 12 k-points, bands at 6 k-points): 39 s on 32 vCPUs (AMD EPYC).", "r²SCAN single point with independent-particle optics, 2 runs (40 atoms, 30 k-points): 27 s (1 k-point for the optics, 94 empty bands) and 13 min (152 empty bands) on 16 vCPUs (AMD EPYC).", "Together these used 4.0 vCPU-hours."]}}